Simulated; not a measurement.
{"series": "exchange with a surface group, as the crystal changes (reaction: PH₃(g) + H* → PH₂* + H₂(g); face: (111); cover of the other sites: H)", "what_changes": "the crystal", "about": "These values are gathered from the members' own records, and the series may have further members that aren't given here. A pair of members is compared in the methods that have both. The methods disagree on it if two put it in opposite orders, each by more than any stated margin, and it's otherwise too close to tell if one is within that margin. Signs are counted likewise. A percentage is null where the mean size is within the margin. Agreement between methods doesn't show that they're right.", "quantities": [{"quantity": "the barrier from the lowest earlier minimum on the surface to the saddle, in eV", "methods_and_checks": ["Plane-wave PAW DFT on slabs in the DFT code, with no zero-point terms. A learned potential proposed the structures, r²SCAN+rVV10 converged them, and any other method is a single point on those. This sort of step hasn't been checked against measurements. Where 17 of our saddles' energies from the gas were set against experiments, mostly for small molecules on silicon and metals, r²SCAN+rVV10 was off by 0.38 eV on average (70% of their mean size), and too low in 16. On the same structures the error was 0.30 eV (55%) in rev-vdW-DF2, 0.28 eV (51%) in RPBE. RPBE has no dispersion term, so can put a state that dispersion binds, as it does a large adsorbed molecule, far too high. The methods' agreement is therefore also counted without it. A value “on a cluster” is a hybrid's on the slab, corrected to the named method on a cluster that is cut from it, and so isn't independent of that hybrid's."], "members": [{"member": "Ge, at a surface Ge atom", "r²SCAN+rVV10": 1.98, "CCSD(T) on a cluster": 2.36, "HSE06-D3(BJ)": 2.05, "rev-vdW-DF2": 1.8, "RPBE": 2.0, "ωB97M-V on a cluster": 2.4}, {"member": "Si, at a surface Si atom", "r²SCAN+rVV10": 2.06, "CCSD(T) on a cluster": 2.46, "HSE06-D3(BJ)": 2.08, "rev-vdW-DF2": 1.98, "RPBE": 2.21, "ωB97M-V": 2.47}], "agreement": {"margin": 0.03, "all methods but CCSD(T) on a cluster and RPBE and ωB97M-V on a cluster": {"on_each_member's_sign": {"agree": 2, "disagree": 0}, "on_each_pair's_order": {"agree": 0, "disagree": 0, "too_close_to_tell": 1}}, "all methods": {"on_each_member's_sign": {"agree": 2, "disagree": 0}, "on_each_pair's_order": {"agree": 0, "disagree": 0, "too_close_to_tell": 1}}, "HSE06-D3(BJ) against r²SCAN+rVV10": {"on_each_member's_sign": {"agree": 2, "disagree": 0}, "on_each_pair's_order": {"agree": 0, "disagree": 0, "too_close_to_tell": 1}, "mean_difference": 0.045, "mean_absolute_difference_as_percent_of_the_mean_size": 2.2, "mean_absolute_difference_in_changes_between_members_as_percent_of_their_mean_size": 62.5}, "rev-vdW-DF2 against r²SCAN+rVV10": {"on_each_member's_sign": {"agree": 2, "disagree": 0}, "on_each_pair's_order": {"agree": 1, "disagree": 0}, "mean_difference": -0.13, "mean_absolute_difference_as_percent_of_the_mean_size": 6.4, "mean_absolute_difference_in_changes_between_members_as_percent_of_their_mean_size": 125.0}, "CCSD(T) on a cluster against r²SCAN+rVV10": {"on_each_member's_sign": {"agree": 2, "disagree": 0}, "on_each_pair's_order": {"agree": 1, "disagree": 0}, "mean_difference": 0.39, "mean_absolute_difference_as_percent_of_the_mean_size": 19.3, "mean_absolute_difference_in_changes_between_members_as_percent_of_their_mean_size": 25.0}, "RPBE against r²SCAN+rVV10": {"on_each_member's_sign": {"agree": 2, "disagree": 0}, "on_each_pair's_order": {"agree": 1, "disagree": 0}, "mean_difference": 0.085, "mean_absolute_difference_as_percent_of_the_mean_size": 4.2, "mean_absolute_difference_in_changes_between_members_as_percent_of_their_mean_size": 162.5}}}, {"quantity": "the largest rise on the whole way from the reactants to the products, any desorption included, in eV", "methods_and_checks": ["Plane-wave PAW DFT on slabs in the DFT code, with no zero-point terms. A learned potential proposed the structures, r²SCAN+rVV10 converged them, and any other method is a single point on those. This sort of step hasn't been checked against measurements. Where 17 of our saddles' energies from the gas were set against experiments, mostly for small molecules on silicon and metals, r²SCAN+rVV10 was off by 0.38 eV on average (70% of their mean size), and too low in 16. On the same structures the error was 0.30 eV (55%) in rev-vdW-DF2, 0.28 eV (51%) in RPBE. RPBE has no dispersion term, so can put a state that dispersion binds, as it does a large adsorbed molecule, far too high. The methods' agreement is therefore also counted without it. A value “on a cluster” is a hybrid's on the slab, corrected to the named method on a cluster that is cut from it, and so isn't independent of that hybrid's."], "members": [{"member": "Ge, at a surface Ge atom", "r²SCAN+rVV10": 1.98, "CCSD(T) on a cluster": 2.36, "HSE06-D3(BJ)": 2.05, "rev-vdW-DF2": 1.8, "RPBE": 2.13, "ωB97M-V on a cluster": 2.4}, {"member": "Si, at a surface Si atom", "r²SCAN+rVV10": 2.06, "CCSD(T) on a cluster": 2.46, "HSE06-D3(BJ)": 2.08, "rev-vdW-DF2": 1.98, "RPBE": 2.32, "ωB97M-V": 2.47}], "agreement": {"margin": 0.03, "all methods but CCSD(T) on a cluster and RPBE and ωB97M-V on a cluster": {"on_each_member's_sign": {"agree": 2, "disagree": 0}, "on_each_pair's_order": {"agree": 0, "disagree": 0, "too_close_to_tell": 1}}, "all methods": {"on_each_member's_sign": {"agree": 2, "disagree": 0}, "on_each_pair's_order": {"agree": 0, "disagree": 0, "too_close_to_tell": 1}}, "HSE06-D3(BJ) against r²SCAN+rVV10": {"on_each_member's_sign": {"agree": 2, "disagree": 0}, "on_each_pair's_order": {"agree": 0, "disagree": 0, "too_close_to_tell": 1}, "mean_difference": 0.045, "mean_absolute_difference_as_percent_of_the_mean_size": 2.2, "mean_absolute_difference_in_changes_between_members_as_percent_of_their_mean_size": 62.5}, "rev-vdW-DF2 against r²SCAN+rVV10": {"on_each_member's_sign": {"agree": 2, "disagree": 0}, "on_each_pair's_order": {"agree": 1, "disagree": 0}, "mean_difference": -0.13, "mean_absolute_difference_as_percent_of_the_mean_size": 6.4, "mean_absolute_difference_in_changes_between_members_as_percent_of_their_mean_size": 125.0}, "CCSD(T) on a cluster against r²SCAN+rVV10": {"on_each_member's_sign": {"agree": 2, "disagree": 0}, "on_each_pair's_order": {"agree": 1, "disagree": 0}, "mean_difference": 0.39, "mean_absolute_difference_as_percent_of_the_mean_size": 19.3, "mean_absolute_difference_in_changes_between_members_as_percent_of_their_mean_size": 25.0}, "RPBE against r²SCAN+rVV10": {"on_each_member's_sign": {"agree": 2, "disagree": 0}, "on_each_pair's_order": {"agree": 1, "disagree": 0}, "mean_difference": 0.205, "mean_absolute_difference_as_percent_of_the_mean_size": 10.1, "mean_absolute_difference_in_changes_between_members_as_percent_of_their_mean_size": 137.5}}}, {"quantity": "the saddle's energy from the gas, in eV", "methods_and_checks": ["Plane-wave PAW DFT on slabs in the DFT code, with no zero-point terms. A learned potential proposed the structures, r²SCAN+rVV10 converged them, and any other method is a single point on those. This sort of step hasn't been checked against measurements. Where 17 of our saddles' energies from the gas were set against experiments, mostly for small molecules on silicon and metals, r²SCAN+rVV10 was off by 0.38 eV on average (70% of their mean size), and too low in 16. On the same structures the error was 0.30 eV (55%) in rev-vdW-DF2, 0.28 eV (51%) in RPBE. RPBE has no dispersion term, so can put a state that dispersion binds, as it does a large adsorbed molecule, far too high. The methods' agreement is therefore also counted without it. A value “on a cluster” is a hybrid's on the slab, corrected to the named method on a cluster that is cut from it, and so isn't independent of that hybrid's."], "members": [{"member": "Ge, at a surface Ge atom", "r²SCAN+rVV10": 1.85, "CCSD(T) on a cluster": 2.16, "HSE06-D3(BJ)": 1.83, "rev-vdW-DF2": 1.67, "RPBE": 2.13, "ωB97M-V on a cluster": 2.21}, {"member": "Si, at a surface Si atom", "r²SCAN+rVV10": 1.95, "CCSD(T) on a cluster": 2.3, "HSE06-D3(BJ)": 1.89, "rev-vdW-DF2": 1.85, "RPBE": 2.32, "ωB97M-V": 2.31}], "agreement": {"margin": 0.03, "all methods but CCSD(T) on a cluster and RPBE and ωB97M-V on a cluster": {"on_each_member's_sign": {"agree": 2, "disagree": 0}, "on_each_pair's_order": {"agree": 1, "disagree": 0}}, "all methods": {"on_each_member's_sign": {"agree": 2, "disagree": 0}, "on_each_pair's_order": {"agree": 1, "disagree": 0}}, "HSE06-D3(BJ) against r²SCAN+rVV10": {"on_each_member's_sign": {"agree": 2, "disagree": 0}, "on_each_pair's_order": {"agree": 1, "disagree": 0}, "mean_difference": -0.04, "mean_absolute_difference_as_percent_of_the_mean_size": 2.1, "mean_absolute_difference_in_changes_between_members_as_percent_of_their_mean_size": 40.0}, "rev-vdW-DF2 against r²SCAN+rVV10": {"on_each_member's_sign": {"agree": 2, "disagree": 0}, "on_each_pair's_order": {"agree": 1, "disagree": 0}, "mean_difference": -0.14, "mean_absolute_difference_as_percent_of_the_mean_size": 7.4, "mean_absolute_difference_in_changes_between_members_as_percent_of_their_mean_size": 80.0}, "CCSD(T) on a cluster against r²SCAN+rVV10": {"on_each_member's_sign": {"agree": 2, "disagree": 0}, "on_each_pair's_order": {"agree": 1, "disagree": 0}, "mean_difference": 0.33, "mean_absolute_difference_as_percent_of_the_mean_size": 17.4, "mean_absolute_difference_in_changes_between_members_as_percent_of_their_mean_size": 40.0}, "RPBE against r²SCAN+rVV10": {"on_each_member's_sign": {"agree": 2, "disagree": 0}, "on_each_pair's_order": {"agree": 1, "disagree": 0}, "mean_difference": 0.325, "mean_absolute_difference_as_percent_of_the_mean_size": 17.1, "mean_absolute_difference_in_changes_between_members_as_percent_of_their_mean_size": 90.0}}}, {"quantity": "the adsorption energy, in eV", "methods_and_checks": ["Plane-wave PAW DFT on slabs in the DFT code, with no zero-point terms. A learned potential proposed the structures, r²SCAN+rVV10 converged them, and any other method is a single point on those. This sort of step hasn't been checked against measurements. Where 17 of our saddles' energies from the gas were set against experiments, mostly for small molecules on silicon and metals, r²SCAN+rVV10 was off by 0.38 eV on average (70% of their mean size), and too low in 16. On the same structures the error was 0.30 eV (55%) in rev-vdW-DF2, 0.28 eV (51%) in RPBE. RPBE has no dispersion term, so can put a state that dispersion binds, as it does a large adsorbed molecule, far too high. The methods' agreement is therefore also counted without it. A value “on a cluster” is a hybrid's on the slab, corrected to the named method on a cluster that is cut from it, and so isn't independent of that hybrid's."], "members": [{"member": "Ge, at a surface Ge atom", "r²SCAN+rVV10": -0.13, "CCSD(T) on a cluster": -0.19, "HSE06-D3(BJ)": -0.22, "rev-vdW-DF2": -0.13, "RPBE": 0.13, "ωB97M-V on a cluster": -0.19}, {"member": "Si, at a surface Si atom", "r²SCAN+rVV10": -0.11, "CCSD(T) on a cluster": -0.16, "HSE06-D3(BJ)": -0.2, "rev-vdW-DF2": -0.13, "RPBE": 0.11, "ωB97M-V": -0.16}], "agreement": {"margin": 0.03, "all methods but CCSD(T) on a cluster and RPBE and ωB97M-V on a cluster": {"on_each_member's_sign": {"agree": 2, "disagree": 0}, "on_each_pair's_order": {"agree": 0, "disagree": 0, "too_close_to_tell": 1}}, "all methods": {"on_each_member's_sign": {"agree": 0, "disagree": 2}, "on_each_pair's_order": {"agree": 0, "disagree": 0, "too_close_to_tell": 1}}, "HSE06-D3(BJ) against r²SCAN+rVV10": {"on_each_member's_sign": {"agree": 2, "disagree": 0}, "on_each_pair's_order": {"agree": 0, "disagree": 0, "too_close_to_tell": 1}, "mean_difference": -0.09, "mean_absolute_difference_as_percent_of_the_mean_size": 75.0, "mean_absolute_difference_in_changes_between_members_as_percent_of_their_mean_size": null}, "rev-vdW-DF2 against r²SCAN+rVV10": {"on_each_member's_sign": {"agree": 2, "disagree": 0}, "on_each_pair's_order": {"agree": 0, "disagree": 0, "too_close_to_tell": 1}, "mean_difference": -0.01, "mean_absolute_difference_as_percent_of_the_mean_size": 8.3, "mean_absolute_difference_in_changes_between_members_as_percent_of_their_mean_size": null}, "CCSD(T) on a cluster against r²SCAN+rVV10": {"on_each_member's_sign": {"agree": 2, "disagree": 0}, "on_each_pair's_order": {"agree": 0, "disagree": 0, "too_close_to_tell": 1}, "mean_difference": -0.055, "mean_absolute_difference_as_percent_of_the_mean_size": 45.8, "mean_absolute_difference_in_changes_between_members_as_percent_of_their_mean_size": null}, "RPBE against r²SCAN+rVV10": {"on_each_member's_sign": {"agree": 0, "disagree": 2}, "on_each_pair's_order": {"agree": 0, "disagree": 0, "too_close_to_tell": 1}, "mean_difference": 0.24, "mean_absolute_difference_as_percent_of_the_mean_size": 200.0, "mean_absolute_difference_in_changes_between_members_as_percent_of_their_mean_size": null}}}, {"quantity": "the reaction energy, in eV", "methods_and_checks": ["Plane-wave PAW DFT on slabs in the DFT code, with no zero-point terms. A learned potential proposed the structures, r²SCAN+rVV10 converged them, and any other method is a single point on those. This sort of step hasn't been checked against measurements. Where 17 of our saddles' energies from the gas were set against experiments, mostly for small molecules on silicon and metals, r²SCAN+rVV10 was off by 0.38 eV on average (70% of their mean size), and too low in 16. On the same structures the error was 0.30 eV (55%) in rev-vdW-DF2, 0.28 eV (51%) in RPBE. RPBE has no dispersion term, so can put a state that dispersion binds, as it does a large adsorbed molecule, far too high. The methods' agreement is therefore also counted without it. A value “on a cluster” is a hybrid's on the slab, corrected to the named method on a cluster that is cut from it, and so isn't independent of that hybrid's."], "members": [{"member": "Ge, at a surface Ge atom", "r²SCAN+rVV10": -0.35, "CCSD(T) on a cluster": -0.37, "HSE06-D3(BJ)": -0.42, "rev-vdW-DF2": -0.38, "RPBE": -0.11, "ωB97M-V on a cluster": -0.33}, {"member": "Si, at a surface Si atom", "r²SCAN+rVV10": -0.3, "CCSD(T) on a cluster": -0.28, "HSE06-D3(BJ)": -0.39, "rev-vdW-DF2": -0.34, "RPBE": -0.04, "ωB97M-V": -0.25}], "agreement": {"margin": 0.03, "all methods but CCSD(T) on a cluster and RPBE and ωB97M-V on a cluster": {"on_each_member's_sign": {"agree": 2, "disagree": 0}, "on_each_pair's_order": {"agree": 0, "disagree": 0, "too_close_to_tell": 1}}, "all methods": {"on_each_member's_sign": {"agree": 2, "disagree": 0}, "on_each_pair's_order": {"agree": 0, "disagree": 0, "too_close_to_tell": 1}}, "HSE06-D3(BJ) against r²SCAN+rVV10": {"on_each_member's_sign": {"agree": 2, "disagree": 0}, "on_each_pair's_order": {"agree": 0, "disagree": 0, "too_close_to_tell": 1}, "mean_difference": -0.08, "mean_absolute_difference_as_percent_of_the_mean_size": 24.6, "mean_absolute_difference_in_changes_between_members_as_percent_of_their_mean_size": 40.0}, "rev-vdW-DF2 against r²SCAN+rVV10": {"on_each_member's_sign": {"agree": 2, "disagree": 0}, "on_each_pair's_order": {"agree": 1, "disagree": 0}, "mean_difference": -0.035, "mean_absolute_difference_as_percent_of_the_mean_size": 10.8, "mean_absolute_difference_in_changes_between_members_as_percent_of_their_mean_size": 20.0}, "CCSD(T) on a cluster against r²SCAN+rVV10": {"on_each_member's_sign": {"agree": 2, "disagree": 0}, "on_each_pair's_order": {"agree": 1, "disagree": 0}, "mean_difference": 0.0, "mean_absolute_difference_as_percent_of_the_mean_size": 6.2, "mean_absolute_difference_in_changes_between_members_as_percent_of_their_mean_size": 80.0}, "RPBE against r²SCAN+rVV10": {"on_each_member's_sign": {"agree": 2, "disagree": 0}, "on_each_pair's_order": {"agree": 1, "disagree": 0}, "mean_difference": 0.25, "mean_absolute_difference_as_percent_of_the_mean_size": 76.9, "mean_absolute_difference_in_changes_between_members_as_percent_of_their_mean_size": 40.0}}}]}